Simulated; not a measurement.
{"formula": "CuGaHfSe3", "space_group": "Cmcm", "property": "refractive index and optical absorption", "method": {"name": "r²SCAN by independent particles, moved to HSE06's gap, without excitons, local fields, phonons or spin–orbit coupling", "program": "dft", "known_error": "In our tests on 54 crystals with direct gaps over 1.2 eV, it missed the refractive index measured below the gap by 3% on average, while Abbe numbers were about a quarter too high, and absorption near the edge was often only half the measured."}, "notes": ["The onsets share the error of HSE06's gap. In our tests on nine compounds of Cu with an early transition metal, HSE06 was usually too wide, by 0.3 eV on average, and in two such oxides of Ag it was within 0.25.", "Coordinates of k are in the reciprocal axes of the conventional cell.", "The remaining notes are on the crystal's structure and ground state.", "r²SCAN puts Cu's and Ag's filled d levels too high, so such a compound's gap is typically 0.6 to 1.1 eV too narrow, and can close."], "caution": "Some of these results are doubtful; see the notes after them.", "structure": {"cell": {"a": 3.813, "b": 13.727, "c": 10.059}, "sites": [["Ga", "4c", 0, 0.2505, 0.25], ["Cu", "4c", 0, 0.5354, 0.25], ["Hf", "4a", 0, 0, 0], ["Se", "4c", 0, 0.9245, 0.25], ["Se", "8f", 0, 0.3669, 0.5531]], "relaxed_in": "r²SCAN", "starting_structure": "a guess, made by putting other elements into a known structure and scaling its cell"}, "values": {"refractive_index_at_long_wavelengths": 3.35, "electronic_permittivity": 11.2, "refractive_index_at_589_nm": 3.84, "refractive_index_at_589_nm_by_polarisation": {"along a": 3.81, "along b": 3.6, "along c": 4.09}, "birefringence_at_long_wavelengths": 0.237, "birefringence_at_589_nm": 0.495, "abbe_number": null, "onset_of_direct_absorption_at_1_per_μm_eV": 1.33, "onset_above_band_gap_eV": 0.16, "onset_of_direct_absorption_at_10_per_μm_eV": 2.42, "direct_absorption_at_589_nm_per_μm": 6.2, "efficiency_of_an_ideal_solar_cell_0.5_μm_thick_by_direct_absorption_percent": 28.0}, "ground_state": {"method": "r²SCAN", "program": "dft", "energy_above_hull_meV_per_atom": 157, "magnetic_order": "none"}, "notes_on_the_results": {"notes": ["Every transition is moved up by 0.48 eV, which makes the least direct gap 1.28 eV, as in HSE06. The band gap in HSE06 is 1.17 eV, and without phonons nothing is absorbed between the two.", "The transition across r²SCAN's least direct gap, at the zone-boundary point k = (0, 1, 0), is weak: its Kane energy 2|p|²/m is 0.40 eV, as a mean over polarisations (1.2 along a, 0.00 along b and 0.00 along c). The first transition at that point whose mean Kane energy is 1 eV or more lies 1.20 eV higher.", "Some polarisation reaches 1 per μm at 1.28 eV, and at 1.53 eV all of them do, a spread of 0.24 eV. By axis, it is first reached at 1.28 eV along a, 1.53 eV along b and 1.41 eV along c.", "Up to 8 eV, the mean ε₂, smoothed by 0.1 eV, has a peak of 18 at 3.2 eV.", "Light of 589 nm lies above the direct gap, so the index there is the real part of a complex one, which we haven't tested and which can change fast with the wavelength. The mean index rises by 0.7927 from 656 to 486 nm, for an Abbe number of 3.6, which doesn't count, since the crystal absorbs at or near those wavelengths.", "Sunlight (AM1.5G) offers 41.3 mA/cm² above the band gap of 1.17 eV, of which a film 500 nm thick on a mirror, with no reflection at its front, absorbs 34.7 by direct transitions. With only the radiative loss of a perfect absorber with that gap, a film's efficiency would be 28.0%.", "Spin–orbit coupling, which is left out, narrows the least direct gap by 0.07 eV, and may move the onsets by as much."]}, "run_times": {"this_property": ["HSE06 single point with band energies (12 atoms, 81 k-points, bands at 6 k-points): 58 s on 16 vCPUs (AMD EPYC).", "HSE06 single point (12 atoms, 81 k-points): 3.3 min on 16 vCPUs (AMD EPYC).", "r²SCAN single point with independent-particle optics, 2 runs (12 atoms, 144 k-points): 40 s (1 k-point for the optics, 28 empty bands) and 18 min (60 empty bands, k·p interpolation between the k-points) on 4 vCPUs (AMD EPYC).", "Together these used 2.4 vCPU-hours."]}}